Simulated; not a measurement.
{"material": "amorphous Zn₃₇Sn₃₄Ga₂₉ oxide", "family": "amorphous oxide semiconductors", "design": {"base": "Zn", "second": "Ga", "second_percent": 29, "third": "Sn", "third_percent": 34, "fourth": null, "fourth_percent": 0}, "nominal_atomic_percent": {"Ga": 11.67, "O": 59.76, "Sn": 13.68, "Zn": 14.89}, "method": "One cell of this glass, which learned potentials quenched from the melt and DFT then relaxed. One cell's values scatter about the glass's. Springs kept the hot anions from pairing. So fast a quench leaves more disorder than a real glass has, and the composition may really crystallise or unmix. VASP then calculated the cells in r²SCAN+rVV10 at one k-point, without spin. A cell counts as relaxed if no force is over 0.15 eV/Å. A learned potential proposes how the ions follow a strain or a field, and directions in which it slides are pinned. That can leave one cell's modulus a fifth too high. The moduli are Voigt's averages, an upper bound. Neighbours are counted within 1.32 times the cation's usual distance to its three nearest anions, and their means are over the cations. The mean bond length averages each kind of bond's median. The formation energy is from the elements' crystals and molecules, whose runs had their own cutoff and k-meshes, with no correction. The electrons' responses are plain r²SCAN's. The spectrum is of independent electrons on a finer mesh, with the empty bands raised by HSE06's shift. Tauc's line is fitted where α is 30,000 to 200,000 per cm, and no gap is given where it ends well below the cells' lowest transitions. The index is at 633 nm, from ε∞ in a finite field, with that spectrum's dispersion.", "check_against_measurements": {"summary": "Against measurements on dense films and bulk glasses of oxides and oxynitrides, this method's mean error, and its root-mean-square error in a change, were: density 1% low and 5% (45 cases); Young's modulus 18% low and 21% (29 cases); index 1% high and 3% (34 cases); dielectric constant κ 3% low and 37% (76 cases); Tauc gap 13% low and 23% (31 cases, and 1 with no value). Over amorphous materials of all sorts, they were 1% high and 2% for 50 bond lengths, and 1% high and 13% for 53 coordination numbers. No formation energy or thermal conductivity was compared.", "properties": {"density": {"bar": "met", "least_change_taken_as_resolved": "12%"}, "Young's modulus": {"bar": "missed, with an error in a change of 21% (23% among films), against a bar of 11% and 64% for predicting no change", "least_change_taken_as_resolved": "26%"}, "refractive index": {"bar": "missed, with an error in a change of 4.1% among films, against a bar of 3.5% and 19% for predicting no change", "least_change_taken_as_resolved": "7%"}, "dielectric constant κ": {"bar": "missed, with an error in a change of 37% (45% among films), against a bar of 15% and 90% for predicting no change", "least_change_taken_as_resolved": "57%"}, "mean bond length": {"bar": "missed, with an error in a change of 2.7% among films, against a bar of 2% and 22% for predicting no change", "least_change_taken_as_resolved": "4%"}, "mean coordination number": {"bar": "missed, with an error in a change of 13% (15% among films), against a bar of 10% and 69% for predicting no change", "least_change_taken_as_resolved": "17%"}}}, "atoms_in_the_cell": {"Ga": 12, "O": 61, "Sn": 14, "Zn": 15}, "density_g_per_cm3": 5.67, "youngs_modulus_gpa": 99.271, "mean_coordination": 4.756, "mean_bond_length_angstrom": 1.985, "formation_energy_ev_per_atom": -1.767, "bulk_modulus_gpa": 93.514, "shear_modulus_gpa": 37.515, "failures": [], "structure_from_the_learned_potential": {"cubic_cell_side_angstrom": 10.943, "positions_angstrom": {"Ga": [[5.853, 10.73, 4.79], [6.827, 8.985, 0.417], [6.601, 8.323, 3.559], [1.92, 7.054, 9.239], [5.793, 7.433, 6.506], [7.053, 5.369, 3.368], [5.467, 2.814, 4.51], [4.199, 5.1, 8.091], [10.196, 6.202, 10.748], [3.179, 9.471, 6.046], [0.008, 8.632, 7.0], [7.358, 0.649, 2.469]], "O": [[7.188, 3.848, 4.748], [6.503, 0.072, 6.498], [8.065, 8.24, 10.316], [3.023, 3.022, 0.614], [8.592, 6.275, 3.659], [5.285, 2.716, 6.339], [9.532, 8.452, 8.085], [9.978, 8.768, 5.442], [6.578, 7.812, 1.799], [8.793, 0.229, 8.956], [5.18, 9.381, 10.61], [0.289, 1.746, 0.814], [6.903, 4.296, 1.959], [5.725, 1.113, 9.02], [5.702, 4.241, 8.695], [5.062, 9.398, 3.717], [4.064, 0.165, 5.519], [1.51, 4.849, 2.526], [3.11, 0.516, 10.346], [2.183, 9.622, 4.37], [3.962, 9.894, 7.889], [6.806, 10.763, 0.985], [7.998, 5.837, 6.849], [10.865, 6.431, 5.048], [0.095, 2.572, 8.956], [2.473, 4.447, 7.69], [0.343, 10.686, 9.484], [8.675, 1.944, 2.573], [2.741, 1.295, 7.869], [6.238, 7.661, 8.211], [3.674, 6.591, 8.969], [2.46, 5.132, 5.03], [9.041, 1.271, 5.671], [2.342, 8.684, 9.911], [9.213, 5.627, 9.367], [4.205, 3.612, 3.483], [3.161, 7.938, 1.842], [1.92, 1.732, 3.029], [1.647, 2.289, 5.505], [0.284, 7.565, 2.481], [10.678, 10.763, 3.798], [5.856, 2.268, 0.431], [5.158, 5.545, 6.439], [1.034, 7.094, 7.593], [7.567, 10.118, 3.695], [10.494, 3.859, 3.921], [7.049, 8.035, 5.312], [10.805, 7.93, 10.637], [1.58, 10.255, 1.664], [4.249, 5.377, 0.851], [7.968, 2.942, 7.77], [5.541, 6.407, 3.63], [1.204, 5.732, 10.391], [4.036, 7.844, 5.907], [8.656, 2.823, 10.416], [4.046, 0.42, 1.803], [1.48, 9.758, 6.988], [9.476, 10.658, 0.515], [10.847, 4.032, 6.889], [6.129, 1.32, 3.735], [9.864, 5.169, 1.286]], "Sn": [[2.205, 10.422, 8.87], [1.053, 5.53, 6.38], [10.011, 1.332, 10.181], [5.109, 0.473, 10.899], [2.217, 1.244, 1.076], [9.613, 9.412, 9.836], [8.983, 2.733, 4.398], [2.18, 3.472, 3.901], [2.377, 4.839, 0.748], [3.344, 9.7, 2.684], [6.752, 4.273, 6.924], [4.764, 0.878, 7.308], [10.541, 5.786, 3.101], [1.403, 2.715, 7.476]], "Zn": [[8.828, 7.023, 5.508], [9.547, 3.939, 8.529], [1.343, 8.412, 0.91], [5.079, 3.669, 1.431], [1.363, 0.581, 4.546], [9.087, 10.412, 4.897], [10.576, 0.208, 1.972], [4.659, 8.345, 9.091], [0.323, 8.813, 3.893], [8.013, 0.967, 7.391], [4.81, 6.944, 1.74], [8.056, 7.02, 8.572], [6.752, 2.767, 9.669], [4.053, 6.152, 4.806], [8.533, 3.659, 1.166]]}}, "structure_relaxed_by_dft": {"cubic_cell_side_angstrom": 10.928, "positions_angstrom": {"Ga": [[5.851, 10.715, 4.764], [6.838, 8.964, 0.416], [6.592, 8.296, 3.563], [1.87, 7.061, 9.243], [5.771, 7.427, 6.519], [7.048, 5.357, 3.374], [5.456, 2.82, 4.499], [4.184, 5.086, 8.098], [10.188, 6.175, 10.724], [3.175, 9.461, 6.033], [0.003, 8.626, 6.973], [7.355, 0.667, 2.452]], "O": [[7.19, 3.841, 4.755], [6.495, 0.077, 6.479], [8.101, 8.195, 10.331], [3.015, 3.016, 0.604], [8.585, 6.282, 3.662], [5.265, 2.719, 6.334], [9.503, 8.449, 8.059], [9.95, 8.76, 5.418], [6.579, 7.795, 1.797], [8.776, 0.217, 8.958], [5.181, 9.359, 10.606], [0.292, 1.757, 0.812], [6.896, 4.277, 1.967], [5.718, 1.114, 9.007], [5.7, 4.231, 8.701], [5.044, 9.371, 3.709], [4.054, 0.178, 5.495], [1.515, 4.866, 2.51], [3.116, 0.523, 10.325], [2.177, 9.599, 4.356], [3.965, 9.888, 7.865], [6.828, 10.751, 0.96], [7.971, 5.831, 6.837], [10.87, 6.437, 5.033], [0.086, 2.552, 8.933], [2.453, 4.43, 7.68], [0.351, 10.67, 9.468], [8.689, 1.954, 2.587], [2.745, 1.313, 7.86], [6.212, 7.669, 8.233], [3.632, 6.561, 8.988], [2.45, 5.117, 5.024], [9.046, 1.274, 5.689], [2.382, 8.691, 9.885], [9.206, 5.613, 9.335], [4.187, 3.616, 3.468], [3.154, 7.911, 1.832], [1.927, 1.723, 3.021], [1.634, 2.283, 5.495], [0.257, 7.577, 2.449], [10.659, 10.771, 3.806], [5.857, 2.252, 0.453], [5.141, 5.536, 6.448], [1.027, 7.095, 7.571], [7.55, 10.109, 3.682], [10.508, 3.865, 3.916], [7.03, 8.045, 5.329], [10.856, 7.896, 10.545], [1.58, 10.24, 1.652], [4.261, 5.363, 0.85], [7.954, 2.93, 7.751], [5.537, 6.401, 3.639], [1.186, 5.674, 10.356], [4.008, 7.82, 5.912], [8.641, 2.81, 10.405], [4.052, 0.412, 1.797], [1.47, 9.767, 6.967], [9.484, 10.627, 0.522], [10.812, 4.021, 6.863], [6.117, 1.33, 3.712], [9.836, 5.166, 1.292]], "Sn": [[2.211, 10.425, 8.845], [1.047, 5.52, 6.376], [9.998, 1.325, 10.176], [5.113, 0.464, 10.882], [2.218, 1.239, 1.069], [9.615, 9.396, 9.816], [9.003, 2.736, 4.418], [2.153, 3.471, 3.883], [2.39, 4.842, 0.735], [3.338, 9.678, 2.672], [6.735, 4.262, 6.921], [4.759, 0.884, 7.291], [10.529, 5.797, 3.094], [1.388, 2.706, 7.458]], "Zn": [[8.808, 7.029, 5.515], [9.524, 3.919, 8.512], [1.349, 8.404, 0.899], [5.065, 3.644, 1.454], [1.378, 0.573, 4.551], [9.061, 10.404, 4.896], [10.555, 0.242, 1.99], [4.605, 8.314, 9.11], [0.313, 8.819, 3.873], [7.99, 0.952, 7.399], [4.817, 6.93, 1.73], [8.029, 7.01, 8.569], [6.742, 2.766, 9.67], [4.04, 6.137, 4.803], [8.526, 3.644, 1.175]]}}, "run_times": ["melt and quench on the learned potential PET-MAD-S 1.6 (with VASP's single points, to correct its pressure), 6 runs (102 to 104 atoms): 2,665 to 6,341 s each on 16 vCPUs (AMD EPYC, Intel Xeon).", "r²SCAN+rVV10 relaxation in VASP, 6 runs (102 to 104 atoms): 816 to 2,282 s each on 16 vCPUs (AMD EPYC, Intel Xeon).", "r²SCAN response to a field in VASP, 4 runs (102 to 104 atoms): 2,271 to 3,499 s each on 16 vCPUs (AMD EPYC, Intel Xeon).", "r²SCAN+rVV10 force constants in VASP, 4 runs (102 to 104 atoms): 1,429 to 2,599 s each on 16 vCPUs (AMD EPYC, Intel Xeon).", "r²SCAN+rVV10 elastic constants in VASP, 6 runs (102 to 104 atoms): 2,315 to 4,612 s each on 16 vCPUs (AMD EPYC, Intel Xeon).", "HSE06 levels in VASP, 4 runs (102 to 104 atoms): 328 to 449 s each on 16 vCPUs (AMD EPYC, Intel Xeon).", "r²SCAN optical spectrum in VASP, 4 runs (102 to 104 atoms): 1,276 to 3,237 s each on 16 vCPUs (AMD EPYC, Intel Xeon)."]}